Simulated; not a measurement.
{"formula": "KAg3Se2", "space_group": "C2/m", "property": "relaxed structure and formation energy", "method": {"name": "r²SCAN", "program": "dft", "known_error": "On compounds other than oxides and halides in our tests, it missed measured formation enthalpies by 0.06 eV per atom and volumes by 1.6% on average. Its competing phases and elements may have used any of our builds. Put on one zero, their energies agreed within 0.13 meV per atom in nine of ten, but about one magnetic run in fifty ended in another state."}, "notes": ["A learned potential took the relaxation's first steps, and DFT finished it. No distortion of lower symmetry was looked for, except any that an order of spins or orbitals brings, so the crystal may be unstable against one.", "The hull is built from a list of measured and predicted phases of these elements, in the same method. Most of those were relaxed by a learned potential and then loosely by DFT, which in a few left the potential's cell as it was.", "In our tests the cohesive energies of 22 transition metals missed by 0.4 eV per atom on average, and a compound carries its elements' errors in proportion.", "A label such as Ag1 counts that element's sites, in the structure's order.", "The formation energy is relative to bcc K, fcc Ag and trigonal Se.", "r²SCAN puts Cu's and Ag's filled d levels too high, so such a compound's gap is typically 0.6 to 1.1 eV too narrow, and can close."], "caution": "Some of these results are doubtful; see the notes after them.", "values": {"formation_energy_eV_per_atom": -0.514, "energy_above_hull_meV_per_atom": 0, "cohesive_energy_eV_per_atom": 2.93, "band_gap_eV": 0.31, "gap_is_direct": false, "least_direct_gap_eV": 0.39, "density_g_per_cm3": 5.96, "volume_Å3_per_atom": 24.17, "magnetic_order": "none", "dimensions_of_bonding": 3, "is_polar": false, "nearest_neighbours_Å": {"Ag–Se": 2.6, "K–Se": 3.37}, "neighbours": {"K": "7 Se at 3.37 to 3.65 Å", "Ag1": "3 Se (2 at 2.69 and 1 at 2.76 Å) and 7 Ag at 2.94 to 3.19 Å", "Ag2": "4 Se (1 at 2.62, 1 at 2.70 and 2 at 3.18 Å) and 5 Ag (2 at 2.88, 1 at 2.90 and 2 at 2.99 Å) [AgSe₄ tetrahedron, uneven bonds, angles 87 to 121°]", "Ag3": "3 Se (1 at 2.60 and 2 at 2.75 Å) and 6 Ag at 2.90 to 3.19 Å [1 more Se at 3.52 Å]", "Se1": "6 Ag (4 at 2.62 to 2.76 and 2 at 3.18 Å) and 3 K (2 at 3.41 and 1 at 3.65 Å)", "Se2": "4 Ag (1 at 2.60, 2 at 2.69 and 1 at 2.70 Å) and 4 K (2 at 3.37 and 2 at 3.61 Å) [SeAg₄K₄ square antiprism]"}, "shortest_distances_of_other_pairs_Å": {"K–Ag": 3.85}, "lowest_mixture_of_other_formulas": [{"formula": "KAg5Se3", "space_group": "P4/nbm", "share_of_atoms": 0.5, "formation_energy_eV_per_atom": -0.382, "structure_is_by_analogy": true}, {"formula": "K2Ag4Se3", "space_group": "C2/m", "share_of_atoms": 0.5, "formation_energy_eV_per_atom": -0.629, "structure_is_from": "the Materials Project"}], "energy_above_that_mixture_meV_per_atom": -8}, "measured": ["Measured at an unlisted temperature: a = 16.610 Å, b = 4.384 Å, c = 8.759 Å and β = 115.55° (Bensch and Dürichen, Zeitschrift für Kristallographie - New Crystal Structures 212, 97, 1997; COD 8103421). The relaxed volume is 0.8% larger. In the measured cell, the relaxed fractional coordinates put every atom within 0.06 Å of its measured place.", "The measured optical gap is about 1 eV, an indirect gap, at an unstated temperature, by UV–vis spectroscopy, taken here to be of the form with space group C2/m (Rettie et al., Journal of the American Chemical Society, 2018).", "Measured: band gap 1.0 eV (powder, UV-vis spectroscopy).", "Measured: optical gap 1.0 eV (roughly, an indirect gap, at an unstated temperature, by UV–vis spectroscopy).", "Measured: volume 23.98 Å³/atom (diffraction)."], "structure": {"cell": {"a": 16.548, "b": 4.363, "c": 8.874, "beta": 115.11}, "sites": [["K", "4i", 0.1347, 0, 0.0493], ["Ag", "4i", 0.0574, 0, 0.4048], ["Ag", "4i", 0.3123, 0, 0.563], ["Ag", "4i", 0.4074, 0, 0.3539], ["Se", "4i", 0.2037, 0, 0.7089], ["Se", "4i", 0.4843, 0, 0.79]], "relaxed_in": "r²SCAN", "before_relaxation": {"source": "a measured one from the Crystallography Open Database", "space_group": "C2/m", "cell": {"a": 16.61, "b": 4.384, "c": 8.759, "beta": 115.55}, "sites": [["K", "4i", 0.1355, 0, 0.0474], ["Ag", "4i", 0.0561, 0, 0.3984], ["Ag", "4i", 0.3115, 0, 0.5599], ["Ag", "4i", 0.4053, 0, 0.3513], ["Se", "4i", 0.2038, 0, 0.7061], ["Se", "4i", 0.4849, 0, 0.7871]]}}, "notes_on_the_results": {"notes": ["With a gap as narrow as this crystal's, r²SCAN can put the wrong valley lowest, as it does in Ge.", "Through its 3 Se, Ag1 shares edges with 2 Ag, and corners with 7 Ag (Ag–Se–Ag 64 to 109°). Through its 4 Se, Ag2 shares edges with 5 Ag, and corners with 8 Ag (Ag–Se–Ag 87 to 124°). Through its 3 Se, Ag3 shares an edge with 1 Ag, and corners with 11 Ag (Ag–Se–Ag 64 to 124°). That count leaves out K.", "Learned potentials relaxed some other structures of this formula and put them higher, and DFT didn't calculate them, so one may still be lower. The nearest is in space group Fd-3m, and is estimated to lie about 25 meV per atom higher.", "The relaxed crystal is itself among the listed phases, one from the Materials Project, and the Materials Project or the COD lists a sample in its space group.", "No moments survive from a start with parallel spins.", "The band gap is indirect, from a point near k = (0.7, 0, −0.4) to Γ. The least direct gap lies at Γ. Here k is in the reciprocal axes of the conventional cell."]}, "run_times": {"relaxation_and_ground_state": ["r²SCAN single point, 5 runs (12 atoms): from 10 s (48 k-points, light settings) to 30 s (160 k-points) on 4 vCPUs (AMD EPYC), summing to 92 s.", "r²SCAN relaxation (12 atoms, 64 k-points, 4 steps): 10 s on 16 vCPUs (AMD EPYC).", "r²SCAN single point with band energies (12 atoms, 80 k-points, bands at 142 k-points): 21 s on 16 vCPUs (AMD EPYC).", "r²SCAN single point with band energies (12 atoms, 80 k-points, bands at 22 k-points): 22 s on 4 vCPUs (AMD EPYC).", "Together these used 16 vCPU-minutes."]}}